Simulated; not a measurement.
{"formula": "BiAsN", "space_group": "C2/m", "property": "spin–orbit splittings at the band edges", "method": {"name": "r²SCAN with spin–orbit coupling", "program": "dft", "known_error": "In our tests on 11 semiconductors with no atom heavier than tellurium, r²SCAN's split-off energies were typically 5% under the measured ones (in Carrier and Wei, arXiv:cond-mat/0403409), while its gaps are usually too narrow, and its spin splittings have had only one test against measurement (Sakano et al., arXiv:1205.3005)."}, "notes": ["The bands, and so the gap, were made self-consistent with spin–orbit coupling, with no atom moved.", "The crystal has an inversion, which with time reversal keeps every level twofold, so no band's spins are split.", "Coordinates of k are in the reciprocal axes of the conventional cell.", "The remaining notes are on the crystal's structure and ground state.", "The ground state's two gaps alone don't show whether spin–orbit coupling has inverted the bands.", "Without spin–orbit coupling, the gap in r²SCAN+rVV10 of a compound of Pb, Bi or Po can be far wider than the real one, as it is in PbTe and Bi₂Te₃."], "caution": "Some of these results are doubtful; see the notes after them.", "values": {"r²SCAN_gap_without_the_coupling_eV": 0.22, "r²SCAN_gap_with_the_coupling_eV": 0.15, "valence_top_at": "near k = (0.34, 0.01, 0.25)", "conduction_bottom_at": "near k = (0.38, 0.38, −0.29)", "valence_spin_splitting_meV": 0, "valence_spin_splitting_coefficient_α_eV_Å": 0, "conduction_spin_splitting_meV": 0, "conduction_spin_splitting_coefficient_α_eV_Å": 0}, "structure": {"cell": {"a": 5.995, "b": 6.018, "c": 9.43, "beta": 96.55}, "sites": [["Bi", "4i", 0.2275, 0, 0.3691], ["As", "4i", 0.2785, 0, 0.6608], ["N", "4i", 0.0903, 0, 0.0177]], "relaxed_in": "r²SCAN+rVV10", "starting_structure": "a calculated one from the Alexandria database"}, "ground_state": {"method": "r²SCAN+rVV10", "program": "dft", "energy_above_hull_meV_per_atom": 137, "magnetic_order": "none"}, "notes_on_the_results": {"notes": ["In so narrow a gap the coupling may have inverted the bands, which this calculation doesn't check.", "Without the coupling, neither edge is a threefold level that lies clear of the other bands, so no split-off energy is given.", "The remaining notes are on the crystal's structure and ground state.", "Started from a learned potential's guess instead, DFT relaxes the crystal into another form, with space group C2/m and 27.15 Å³ per atom, which is 12 meV per atom lower, and which the energy above the hull doesn't count."]}, "run_times": {"this_property": ["r²SCAN single point, 2 runs (6 atoms): 8 s (64 k-points) and 31 s (256 k-points) on 4 vCPUs (Intel Xeon).", "r²SCAN single point with band energies (6 atoms, 135 k-points, bands at 222 k-points): 8 s on 16 vCPUs (AMD EPYC).", "r²SCAN single point with band energies, 5 runs (6 atoms, 135 k-points): from 18 s (bands at 27 k-points) to 32 s (bands at 103 k-points) on 4 vCPUs (Intel Xeon), summing to 2.1 min.", "r²SCAN+SOC single point with band energies (6 atoms, 96 k-points, with a search for the band edges over many further k-points): 1.7 min on 16 vCPUs (AMD EPYC).", "Together these used 41 vCPU-minutes."]}}